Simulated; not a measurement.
{"formula": "MgTi5In2", "space_group": "Amm2", "property": "magnetic ordering temperature, exchange couplings and magnons", "method": {"name": "r²SCAN linear response, with a classical Monte Carlo", "program": "The DFT code and UppASD 6.0.2"}, "notes": ["The spins are turned slightly, with all the electrons free to relax, and the energy is mapped on E = −Σ J e·e over pairs of unit vectors, so a positive J favours parallel spins.", "The Curie–Weiss temperature is much rougher than an ordering temperature, and can have the wrong sign where couplings compete.", "A coupling's neighbours are the number of such pairs that an atom of its first site has, on average.", "An element's sites are numbered as they come in the structure.", "The remaining notes are on the crystal's structure and ground state.", "r²SCAN can give a metal moments that are too large, or that the real one lacks, and can choose the wrong order."], "caution": "Some of these results are doubtful; see the notes after them.", "values": {"curie_temperature_K": 272, "mean_field_temperature_K": 463, "curie_weiss_temperature_K": 444, "model_keeps_the_order": true, "magnon_bandwidth_meV": 406, "mean_spins_with_what_they_induce_μB": {"Ti1": 1.28, "Ti2": 1.21, "Ti3": 1.43}, "chief_couplings": [{"pair": "Ti2–Ti2", "distance_Å": 2.76, "neighbours": 1, "J_meV": 8.0}, {"pair": "Ti2–Ti3", "distance_Å": 2.85, "neighbours": 2, "J_meV": 35.7}, {"pair": "Ti2–Ti3", "distance_Å": 4.21, "neighbours": 2, "J_meV": -5.6}, {"pair": "Ti2–Ti3", "distance_Å": 4.5, "neighbours": 2, "J_meV": -4.6}, {"pair": "Ti3–Ti3", "distance_Å": 2.88, "neighbours": 1, "J_meV": 25.3}, {"pair": "Ti3–Ti3", "distance_Å": 3.04, "neighbours": 1, "J_meV": 12.2}, {"pair": "Ti1–Ti3", "distance_Å": 2.96, "neighbours": 2, "J_meV": 3.5}, {"pair": "Ti1–Ti3", "distance_Å": 3.13, "neighbours": 2, "J_meV": 22.9}, {"pair": "Ti1–Ti3", "distance_Å": 5.18, "neighbours": 4, "J_meV": 8.0}, {"pair": "Ti1–Ti2", "distance_Å": 2.97, "neighbours": 4, "J_meV": 3.4}, {"pair": "Ti1–Ti1", "distance_Å": 4.81, "neighbours": 2, "J_meV": 15.3}]}, "structure": {"cell": {"a": 4.812, "b": 5.916, "c": 10.655}, "sites": [["Mg", "2a", 0, 0, 0], ["Ti", "2b", 0.5, 0, 0.3488], ["Ti", "4d", 0, 0.2332, 0.249], ["Ti", "4e", 0.5, 0.2569, 0.6057], ["In", "2a", 0, 0, 0.5073], ["In", "2b", 0.5, 0, 0.8439]], "relaxed_in": "r²SCAN", "starting_structure": "a calculated one from the Open Quantum Materials Database"}, "ground_state": {"method": "r²SCAN", "program": "dft", "energy_above_hull_meV_per_atom": 25, "magnetic_order": "ferromagnetic"}, "notes_on_the_results": {"notes": ["In this calculation it is a metal. The moment on Mg (0.10 μB) counts as induced, and not as a spin. Induced moments are by Hirshfeld's partitioning.", "All of one atom's couplings add up to: Ti1 +121, Ti2 +73.2, Ti3 +143 meV. The model fades them out between 12 and 24 Å, and each sum is of the faded ones, though the chief couplings are given whole.", "In the model this order is stable against every small turn, so no spiral, canting or other order lies lower.", "Couplings that oppose this order cancel 46% of those that favour it. The Monte Carlo's figure is sensitive to errors in that share.", "The magnons are from linear spin-wave theory without anisotropy, and the stiffness D of ħω = Dq² is 129 meV Å², the geometric mean of three principal values that run from 52 to 220. That is an exchange stiffness A of 2.2 pJ/m. But the long waves depend too much on distant couplings for that to be given as a value. The higher magnons would be broadened by the electrons' spin flips.", "The response is on a k-mesh of 720 points, with a smearing of 0.1 eV.", "A metal's distant couplings converge slowly. In our test on 142 metals of up to 16 atoms, by the force theorem, a k-mesh 1.5 times as fine, with the couplings faded out by 36 Å, changed the mean-field temperature by a median 1%. It changed those stiffnesses and magnon speeds that we would give as values by a median 3%, and one in ten by over 14%, and it reversed the order's stability against small turns in 9 of the metals."]}, "run_times": {"this_property": ["r²SCAN single point (8 atoms, 96 k-points, spin-polarised, light settings): 10 s on 4 vCPUs (AMD EPYC).", "r²SCAN single point with exchange couplings (8 atoms, 720 k-points, spin-polarised): 12 min on 16 vCPUs (Intel Xeon).", "UppASD, classical Heisenberg Monte Carlo temperature scan with the model's ground state and spin waves (5 spins and 4,794 couplings per cell, supercells of some thousands of spins): 5.6 min on 4 vCPUs (AMD EPYC).", "Together these used 3.7 vCPU-hours."]}}